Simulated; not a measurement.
{"formula": "Ag8In2Ga", "space_group": "C2/m", "property": "orbital make-up of the electronic states", "method": {"name": "r²SCAN, with Löwdin's projections of the states", "program": "our DFT code", "known_error": "In our tests on 61 crystals, our DFT code and VASP agreed within 0.05 eV on a centre and 1 point on a share nine times in ten, but another choice of orbitals often changes a share by 10 to 60% of itself, and typically moves a centre by 0.1 eV, or by 0.3 for an early metal's d and 0.7 for a metal's p."}, "notes": ["Our DFT code projects the states on free atoms' orbitals, made orthogonal by Löwdin's method, and our own script averages over energy, so counts and shares are approximate.", "A shell's centre is the mean energy of the middle 80% of its filled states, over all its element's atoms, and its marks are the means around their 10% and 90% points. Its count includes its share of the bonds, so a formally empty shell has one too.", "Energies are from the Fermi level, and states are counted down to −12 eV, or −17 for In 5s, In 5p, Ga 4s and Ga 4p. A shell may have gaps between its marks, so its centre is a mean and needn't be a level. Weight in a distant band can pull a mark far out, and the centre too.", "Densities of states are of both spins, and are converged to about 5%, except beside narrow peaks and in dips. Those at the Fermi level are averaged over about 0.1 eV, so beside a steep edge they take in its tail.", "The rest of the states lies in shells that aren't named, such as most elements' outer s, or in no orbital, as between the atoms. Most metals' empty p shells aren't projected on, so their neighbours' counts and shares take in part of that weight.", "These states are calculated without spin–orbit coupling, which would split In 5p."], "structure": {"cell": {"a": 14.991, "b": 4.206, "c": 6.52, "beta": 105.13}, "sites": [["Ag", "4i", 0.0877, 0, 0.4431], ["Ag", "4i", 0.1752, 0, 0.9134], ["Ag", "4i", 0.3635, 0, 0.8182], ["Ag", "4i", 0.4585, 0, 0.2687], ["In", "4i", 0.2794, 0, 0.3521], ["Ga", "2a", 0, 0, 0]], "relaxed_in": "r²SCAN", "starting_structure": "a calculated one from the Alexandria database"}, "values": {"filled_shells": {"Ag 4d": {"electrons_per_atom": 9.8, "centre_eV": -5.13, "lower_mark_eV": -6.3, "upper_mark_eV": -3.9}, "In 5s": {"electrons_per_atom": 1.3, "centre_eV": -5.92, "lower_mark_eV": -8.8, "upper_mark_eV": -1.2}, "In 5p": {"electrons_per_atom": 2.5, "centre_eV": -3.48, "lower_mark_eV": -7.0, "upper_mark_eV": -0.6}, "Ga 4s": {"electrons_per_atom": 1.5, "centre_eV": -6.35, "lower_mark_eV": -8.6, "upper_mark_eV": -1.3}, "Ga 4p": {"electrons_per_atom": 2.6, "centre_eV": -3.25, "lower_mark_eV": -6.4, "upper_mark_eV": -0.5}}, "states_at_the_fermi_level_per_eV_per_atom": 0.28, "mean_states_per_eV_per_atom_in_ranges_from_the_fermi_level": {"−1.5 to 0 eV": 0.28, "−0.3 to 0 eV": 0.27, "0 to 0.3 eV": 0.27, "0 to 1.5 eV": 0.28}, "shares_at_the_fermi_level_percent": {"In 5p": 30, "Ga 4p": 20, "Ag 4d": 13, "In 5s": 6, "Ga 4s": 3, "the rest": 28}, "states_at_the_fermi_level_per_eV_per_atom_of_its_element": {"Ag 4d": 0.05, "In 5s": 0.099, "In 5p": 0.47, "Ga 4s": 0.099, "Ga 4p": 0.61}}, "ground_state": {"method": "r²SCAN", "program": "our DFT code", "energy_above_hull_meV_per_atom": 29, "magnetic_order": "none"}, "notes_on_the_results": {"notes": ["Within 1.5 eV of the Fermi level the density of states, per eV and atom and averaged over about 0.1 eV, is highest (0.31) at −1.05 eV. Within 1.5 eV of the Fermi level it is lowest (0.26) at −0.30 eV."]}, "run_times": {"this_property": ["Our DFT code, r²SCAN single point with density of states (11 atoms, 486 k-points, 2,816-point k-mesh for the density of states): 76 s on 16 vCPUs (AMD EPYC)."]}}